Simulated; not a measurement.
{"formula": "C14H24CuN2O10S4", "space_group": "P-1", "property": "relaxed structure and formation energy", "method": {"name": "r²SCAN+rVV10", "program": "dft", "known_error": "On molecular and organic crystals with hydrogen in our tests, none with a Hubbard U, it put 14 formation energies 0.1 eV per atom below their measured enthalpies, and made volumes 5% too small, on average. Its competing phases and elements may have used any of our builds. Put on one zero, their energies agreed within 0.13 meV per atom in nine of ten, but about one magnetic run in fifty ended in another state."}, "notes": ["The hull is built from a list of measured and predicted phases of these elements, in the same method. Most of those were relaxed by a learned potential and then loosely by DFT, which in a few left the potential's cell as it was.", "In our tests the cohesive energies of 22 transition metals missed by 0.4 eV per atom on average, and a compound carries its elements' errors in proportion.", "The formation energy leaves out zero-point energy, which matters with so much hydrogen.", "An organic compound can lie far above the hull and still keep, since its bonds change only over high barriers.", "The groups are judged by their atoms' distances, and leave out bonds to metals.", "A label such as H1 counts that element's sites, in the structure's order.", "The formation energy is relative to N₂ molecules, H₂ molecules, fcc Cu, graphite, O₂ molecules and orthorhombic S₈.", "Our list of phases has no other structure of this formula, so none was compared.", "r²SCAN binds monovalent Cu in oxides too weakly against divalent Cu and the metal, by about 0.1 eV for each Cu atom in our test against measurement. So it makes Cu₂O unstable against CuO and Cu, though the real one is stable.", "Without a U, the gap in r²SCAN+rVV10 of a compound with moments on an open d shell can be several times too narrow.", "r²SCAN+rVV10 can choose the wrong magnetic order, or give one to a crystal that really has none."], "caution": "Some of these results are doubtful; see the notes after them.", "values": {"formation_energy_eV_per_atom": -0.423, "energy_above_hull_meV_per_atom": 219, "cohesive_energy_eV_per_atom": 4.4, "band_gap_eV": 1.79, "gap_is_direct": false, "least_direct_gap_eV": 2.07, "density_g_per_cm3": 1.79, "volume_Å3_per_atom": 9.65, "magnetic_order": "ferromagnetic", "kind_of_order_is_decided_in_this_method": false, "net_moment_μB_per_formula_unit": 1.0, "covalent_groups_of_non_metals_per_formula_unit": {"C5H4NO3S": 2, "C2H6OS": 2, "H2O": 2}, "dimensions_of_bonding": 1, "is_polar": false, "nearest_neighbours_Å": {"H–O": 0.97, "H–C": 1.08, "N–C": 1.34, "C–C": 1.38, "O–S": 1.46, "Cu–O": 1.99}, "neighbours": {"N": "2 C at 1.34 Å (119° apart) and 1 Cu at 1.99 Å", "H1, H2, H3, H4, H5, H7, H9, H10, H11 and H12": "1 C at 1.08 to 1.09 Å", "H6 and H8": "1 O at 0.97 Å, facing 1 O at 1.78 to 1.86 Å (O–H···O 174 to 177°)", "Cu": "4 O (2 at 1.99 and 2 at 2.43 Å) and 2 N at 1.99 Å [CuO₄N₂ octahedron, uneven bonds, angles 86 to 94°]", "C1 and C5": "1 H at 1.08 Å, 1 N at 1.34 Å and 1 C at 1.38 to 1.39 Å (N–C–C 122 to 123°)", "C2 and C6": "1 H at 1.08 Å and 2 C at 1.38 to 1.39 Å (C–C–C 118 to 119°)", "C3 and C7": "3 H at 1.09 Å and 1 S at 1.78 Å", "C4": "2 C at 1.38 and 1.39 Å (120° apart) and 1 S at 1.78 Å", "O1": "1 S at 1.54 Å and 1 Cu at 1.99 Å (S–O–Cu 123°)", "O2": "1 S at 1.46 Å and 1 Cu at 2.43 Å (S–O–Cu 158°)", "O3 and O5": "1 S at 1.46 Å", "O4": "2 H at 0.97 Å (105° apart)", "S1": "1 O at 1.54 Å and 2 C at 1.78 Å", "S2": "3 O at 1.46 Å and 1 C at 1.78 Å"}, "lowest_mixture_of_other_formulas": [{"formula": "H2O", "space_group": "R-3", "share_of_atoms": 0.409, "formation_energy_eV_per_atom": -1.067, "structure_is_from": "the Materials Project"}, {"formula": "C", "share_of_atoms": 0.245}, {"formula": "(NH4)2CO3·H2O", "space_group": "Pnma", "share_of_atoms": 0.154, "formation_energy_eV_per_atom": -0.855, "structure_is_from": "OQMD"}, {"formula": "(NH4)2S5", "space_group": "P2_1/c", "share_of_atoms": 0.102, "formation_energy_eV_per_atom": -0.3, "structure_is_from": "the Materials Project"}, {"formula": "CuS2", "space_group": "Pnnm", "share_of_atoms": 0.054, "formation_energy_eV_per_atom": -0.214, "structure_is_from": "the Materials Project"}, {"formula": "(NH4)2SO4", "space_group": "Pna2_1", "share_of_atoms": 0.034, "formation_energy_eV_per_atom": -0.92, "structure_is_from": "the Materials Project"}], "energy_above_that_mixture_meV_per_atom": 219}, "structure": {"cell": {"a": 7.305, "b": 7.693, "c": 10.25, "alpha": 70.98, "beta": 83.41, "gamma": 77.27}, "sites": [["N", "2i", 0.0942, 0.1808, 0.0647], ["H", "2i", 0.0586, 0.5072, 0.7635], ["H", "2i", 0.0636, 0.8807, 0.3603], ["H", "2i", 0.0865, 0.2247, 0.5013], ["H", "2i", 0.1689, 0.7197, 0.8599], ["H", "2i", 0.1477, -0.0242, 0.5918], ["H", "2i", 0.2697, 0.6274, 0.5124], ["H", "2i", 0.365, 0.0969, -0.003], ["H", "2i", 0.3518, 0.6031, 0.6513], ["H", "2i", 0.4464, 0.2252, 0.5467], ["H", "2i", 0.4643, -0.0206, 0.6406], ["H", "2i", 0.5001, 0.3043, 0.0857], ["H", "2i", 0.53, 0.1358, 0.7171], ["Cu", "1a", 0, 0, 0], ["C", "2i", 0.0225, 0.7094, 0.8702], ["C", "2i", 0.04, 0.4092, 0.183], ["C", "2i", 0.0815, 0.1141, 0.6], ["C", "2i", 0.23, 0.4159, 0.1672], ["C", "2i", 0.2772, 0.1875, 0.0504], ["C", "2i", 0.3514, 0.3035, 0.1], ["C", "2i", 0.4356, 0.1214, 0.6479], ["O", "2i", 0.2054, 0.006, 0.8543], ["O", "2i", 0.213, 0.7586, 0.1601], ["O", "2i", 0.2562, 0.5109, 0.3814], ["O", "2i", 0.2715, 0.6919, 0.5794], ["O", "2i", 0.514, 0.5434, 0.2053], ["S", "2i", 0.2026, 0.1695, 0.7181], ["S", "2i", 0.3111, 0.5702, 0.2343]], "relaxed_in": "r²SCAN+rVV10", "before_relaxation": {"source": "a measured one from the Crystallography Open Database", "space_group": "P-1", "cell": {"a": 7.664, "b": 7.832, "c": 10.254, "alpha": 71.05, "beta": 83.66, "gamma": 77.07}, "sites": [["N", "2i", 0.0937, 0.1744, 0.0688], ["H", "2i", 0.0359, 0.5236, 0.772], ["H", "2i", 0.0356, 0.8852, 0.3758], ["H", "2i", 0.0885, 0.2159, 0.5061], ["H", "2i", 0.1374, 0.7177, 0.8582], ["H", "2i", 0.1483, 0.0051, 0.5838], ["H", "2i", 0.277, 0.627, 0.521], ["H", "2i", 0.3452, 0.1062, 0.0115], ["H", "2i", 0.362, 0.606, 0.643], ["H", "2i", 0.4285, 0.219, 0.5616], ["H", "2i", 0.448, 0.0094, 0.6455], ["H", "2i", 0.4595, 0.2992, 0.0904], ["H", "2i", 0.4957, 0.1459, 0.7125], ["Cu", "1a", 0, 0, 0], ["C", "2i", 0.0159, 0.7147, 0.868], ["C", "2i", 0.0437, 0.4033, 0.1831], ["C", "2i", 0.0863, 0.1215, 0.5935], ["C", "2i", 0.2234, 0.4117, 0.1667], ["C", "2i", 0.2677, 0.1825, 0.0551], ["C", "2i", 0.3377, 0.2979, 0.102], ["C", "2i", 0.4169, 0.1324, 0.6516], ["O", "2i", 0.1917, 0.0137, 0.8498], ["O", "2i", 0.2079, 0.7494, 0.1496], ["O", "2i", 0.2486, 0.5202, 0.3735], ["O", "2i", 0.2828, 0.6866, 0.5817], ["O", "2i", 0.4922, 0.54, 0.2015], ["S", "2i", 0.1932, 0.1746, 0.7163], ["S", "2i", 0.3009, 0.5691, 0.2281]]}}, "measured": ["Measured at an unlisted temperature: a = 7.664 Å, b = 7.832 Å, c = 10.254 Å, α = 71.05°, β = 83.66° and γ = 77.07° (Carballo et al., CrystEngComm, 2009; COD 7200498). The relaxed volume is 6.4% smaller. In the measured cell, the relaxed fractional coordinates put every atom but H within 0.19 Å of its measured place, and every H within 0.32 Å. A measured place of H is often rough, above all where it was found with X-rays, which hardly see H and put it too near the atom that it is bonded to."], "notes_on_the_results": {"notes": ["DFT reaches this structure both by itself and after a learned potential has taken the relaxation's first steps. No distortion of lower symmetry was looked for, except any that an order of spins or orbitals brings, so the crystal may be unstable against one.", "Another state ties with parallel spins, which are shown by convention.", "Its volume ends 6% smaller than in the measured structure from which it began. The calculation leaves out thermal and zero-point expansion.", "Through its 2 N and 4 O, Cu shares corners with 4 S. Through its 1 O, S1 shares a corner with 1 Cu. Through its 3 O, S2 shares a corner with 1 Cu. That count leaves out C.", "The strongest bonds, judged by their lengths, form chains and separate H₂O groups, and the shortest contact between those is H–O at 1.78 Å. Between atoms other than H it is O–O at 2.75 Å.", "The magnetic order is undecided, since the lowest states are too close to rank with confidence. The spins lie 7.3 Å or more apart and hardly couple, so they would be paramagnetic at all but the lowest temperatures.", "The gap depends on the order: in r²SCAN+rVV10 and on the same k-points, another state, with opposed spins and no net moment, has a gap that is 0.06 eV wider.", "The band gap runs from the top of the valence bands at the zone-boundary point k = (0, 0, 0.5) in the majority spin to the bottom of the conduction bands at the zone-boundary point k = (0, 0.5, 0.5) in the other. The least direct gap within one spin lies at the zone-boundary point k = (0.5, 0.5, 0.5). Here k is in the reciprocal axes of the conventional cell."]}, "run_times": {"relaxation_and_ground_state": ["The learned potential PET-MAD, first guess at the structure, which DFT may not use (55 atoms): 35 s on 4 vCPUs (AMD EPYC).", "r²SCAN+rVV10 single point, 17 runs: from 10 s (55 atoms, 18 k-points, spin-polarised) to 35 s (110 atoms, 9 k-points, spin-polarised, light settings) on 16 vCPUs (AMD EPYC), summing to 4.8 min.", "r²SCAN+rVV10 relaxation, 5 runs (spin-polarised): from 41 s (55 atoms, 12 k-points, 13 steps) to 83 s (110 atoms, 48 k-points, 2 steps) on 16 vCPUs (AMD EPYC), summing to 5.2 min.", "r²SCAN+rVV10 single point with band energies, 2 runs (55 atoms, 96 k-points, spin-polarised): 62 s (bands at 36 k-points) and 77 s (bands at 93 k-points) on 16 vCPUs (AMD EPYC).", "Together these used 3.3 vCPU-hours."]}}